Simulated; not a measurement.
{"film": "Rh", "face": "Rh(111)", "precursor": "Rh(acac)(CO)2", "co_reactants": ["CH3CH2I", "H2"], "abbreviations": {"Hacac": "acetylacetone (enol), C5H8O2", "acac": "acetylacetonate, C5H7O2"}, "about": "A calculated cycle of thermal atomic layer deposition (ALD), in growth on one face of the film itself, so it says nothing of nucleation on another material. Its values are calculated, and use a measurement only where they say so. The precursor and the process may never have been tried, and volatility wasn't calculated. * marks an adsorbed species, (g) a gas and (s) a solid. Formulas show which atoms are joined, and no multiple bonds.", "caveat": "In rev-vdW-DF2's tests of this slab with Cl, CO and an adatom, a finer k-mesh than the energies' moved an energy of adsorption by up to 0.01 eV (0.6%), a wider cell (where the site was the same) by 0.04 eV (2.1%), and more held layers by 0.06 eV (3.0%), where the percentages are of those energies' mean size. The clean slab has no moment in rev-vdW-DF2, but r²SCAN+rVV10 has a magnetic state that is 3 meV an atom lower, which isn't used.", "series": ["Thermal ALD on Rh(111) with CH3CH2I and then H2, in which the metal's precursor changes", "Thermal ALD on Rh(111) from Rh(acac)(CO)2, in which the co-reactant changes", "Thermal ALD from Rh(acac)(CO)2 and CH3CH2I and then H2, in which the film or its face changes"], "conditions": "Rh(acac)(CO)2 at 10 Pa for 2 s, then CH3CH2I at 100 Pa for 10 s, then H2 at 100 Pa for 10 s, each followed by 5 s in vacuum.", "method": {"slab": "The slab was cut from the crystal at rev-vdW-DF2's lattice (a = 3.811 Å), and is 6.6 Å thick, with its lowest 50% of atoms held.", "dft": "Plane-wave PAW DFT in our DFT code. Each adsorbed fragment and each step was calculated alone on a slab about 11 to 14 Å wide. Learned potentials proposed poses and paths, and rev-vdW-DF2 gave the structures and the adsorbates' harmonic vibrations. r²SCAN+rVV10, optB88-vdW and RPBE are single points on those. optB88-vdW is close kin to rev-vdW-DF2, so their agreement shows little. RPBE has no dispersion, and can leave a molecule unbound on those structures, which acts as a false barrier to its landing, so its kinetics means little for bulky precursors.", "network": "The steps were listed by rule: the loss of each ligand, the scissions of small fragments, chosen transfers of H and of ligands, and the ways to volatile products. A step outside that list may be faster. A metal complex or silane that any of our cycles doses is taken only in the pose in which it lands, even where a step makes it on the face. Some have a form that is lower by 0.2 to about 2 eV, so such a step can be far too slow. A larger ligand breaks down only by the one or two routes that a rough search with the learned potential PET-MAD found easiest, and takes H in one order. That choice matters: for one Ru precursor, adding other cycles' carbon fragments cut the growth 7 to 600 times, and the precursor's own deposition thousands of times.", "rates": "Harmonic transition-state theory, on the adsorbates' own modes less a saddle's lowest, with those under 50 cm⁻¹ raised to that, and ideal gases with their full entropy. There's no tunnelling, and equivalent paths count once. Diffusion and a molecule's landing in its adsorbed state are assumed to have no barrier. An atom joins or leaves a solid, with no barrier, as a bare adatom. On a flat face a lone one usually lies well above the solid, so the last ligand may leave more easily at a real step or island. A metal atom can also do so with one of the face's O, as at a kink, and in a further run with one halogen. Either can give etching, which may or may not be real. Where DFT's layers of a compound film's own elements, or of Al or Zn, gather into islands, atoms also pass straight between those and the solids, which can speed etching as well as growth, though a step's values are a lone adatom's. Other atoms first have to leave theirs.", "simulation": "Our own mean-field rate equations, with 15 sites a nm² and nothing fitted to measurements, ran from the clean face for up to 100 cycles. Residues can go on building up for thousands, so even a growth that isn't marked as still changing may later fall, or stop. By-products never return, one with a metal, Si or B but no C or H leaves no faster than its vapour pressure in that functional allows (where it isn't also a reactant, and the calculated solids and 100 Pa of O2 can make it up; RPBE's is often many powers of ten above the others', and can give false etching), and the face keeps its structure. In a cycle, residues stay on top and block the face, and a solid that their chemical potentials favour is only noted. The precursor was also run by itself, on the steps that all its cycles on this face share, and once more with its metal's carbides, nitrides, oxides and phosphides free to grow and one atomic layer of the film within reach. Any carbon of its own can also become graphite, with no barrier, in a third such run, and in no other. In those three its own O, and its N except on a nitride, are crowded as its other fragments are. No other solid has a surface of its own, so the model can miss the growth of an oxide that ends a real window. The cycles ended sooner only where they repeated exactly, or were very slow to integrate. Any others are marked as still changing if their deposit varied by over 5% plus 0.005 atoms a nm² in the last 30, unless they swing. A swing's mean can depend on the time steps. Bare foreign adatoms that are under 1e-20 a site name no solid, unless the face also holds islands of them, or bare carbon chains.", "crowding": "A fragment's binding weakens as in DFT's layers of it, or of one with the same two or more atoms other than H, and steeply beyond the densest, which a small cell can make too sharp for a large ligand. Any other, and NH3, is raised by the layer's spreading pressure times its van der Waals footprint, and if it's volatile by at most its binding. Any attraction in DFT's layers is left out, unless single atoms gather into islands. A gas with a calculated vapour pressure counts as volatile above 1e-4 Pa, a sharp switch that can itself start or stop the growth. Only this cycle's own layers lend their curves, so another cycle on this face may crowd the same fragment differently. A molecule that may lie on top of the layer takes almost no room, so one that evaporates slowly can pile up past a layer. A metal complex's saddle is raised as its reactants are, and any other by the mean of its two sides. There are no hydrogen bonds between unlike species, so NH3 and H2O are hindered too much. In 5678 of our rev-vdW-DF2 calculations of a fragment or a saddle in a layer of another, made after this rule was chosen, the mean rise was 0.52 eV, and 0.80 eV by this rule, whose mean error was 0.50 eV (77% of the rises' mean size). 40% of those layers were of O, CO, Cl or F, and 75% on pure metals. A full layer can jam, since a step's products need their whole size in it, which can give a false lack of growth. Growth can be very sensitive to those sizes: making one residue 7% smaller cut one cycle's a hundredfold, and giving fragments that differ only in H their own sizes, in place of one, moved some onsets by over 200 K, in several functionals alike. The model also assumes that H crowds only H, that bare metal atoms crowd only each other, that a co-reactant's own O, N, halogen, Si, B, Al or Zn species crowd only each other (but for O beside a halide or oxide precursor), and that all the rest crowd each other. In DFT's layers those groups do crowd each other. The assumption stands in for a real layer's defects and for reactions on top of it, so the groups' amounts can add up to more than a real face holds. One further run has a single group. Where a layer was calculated in two cells, and its lone fragment binds more strongly in the wider one than in the narrower, that gain is left out, as is any smaller repulsion."}, "checks_against_measurements": ["This model missed our pass mark against published processes (70% of each outcome right, and temperatures within 50 K, better than guessing their median and 75% in order). So did an earlier version, whose cases guided its changes. It ran at its own doses, on flat faces, and is fitted to no case, but wasn't built blind to any. Growth counted, self-limited or not, at any temperature that the paper tried, unless one foreign solid stayed favoured. The figures are rev-vdW-DF2's. Its new cases are too few for a pass. Of 6 processes that grew the metal, it grew it in 3, but all of those are just old cases with one more dose. In 6 that grew an oxide or a nitride, it grew no metal, but nothing else either. For 7 precursors, its temperatures of decomposition were a mean 219 K from the published ones (42% of the absolute temperature; +162 K with its sign), or 120 K (23%; +40 K) if their carbon can become graphite, against 85 K for guessing their median. Many of the published ones are only upper bounds, and one is disputed. On the old cases, which are no test of the changes, it grew the metal in 19 of the 24 that did (RPBE in 4, and rev-vdW-DF2 in 2 if every adsorbate crowds every other), and wrongly in 3 of the 11 that didn't. It was off by 78 K (16%; +58 K) in 18 lowest reported temperatures of growth, against 47 K for guessing, and by 267 K (50%; +255 K) in 8 of decomposition, or 126 K (24%; +37 K) with graphite, against 86 K. Temperatures outside 50 to 650 °C count as those ends, and without graphite 9 of the 15 precursors didn't decompose below 650 °C. Most of the processes that grew the metal burn the ligands of Ru, Rh or Ir, and none confirms the model's growth from a chloride, or of a silicide or an aluminide.", "Against the tabulated enthalpies of 26 whole reactions of 12 precursors (halides, carbonyls and RuO₄), for each molecule of precursor, the mean absolute error was 1.57 eV (47% of the mean size) in rev-vdW-DF2, 1.59 (47%) in r²SCAN+rVV10, 1.94 (57%) in optB88-vdW and 1.76 (52%) in RPBE. Every one was too far uphill in every method, so the methods' spread doesn't show this error. VASP repeated three of them in all but RPBE, and was a further 0.05 to 0.36 eV uphill (2% to 13% of the error). In rev-vdW-DF2, 93 differences between them of over 0.3 eV (5.1 on average) were 15% off, and 95% had the right sign. So rev-vdW-DF2 missed our pass mark (0.5 eV and 15%). For 3 that burn two precursors' ligands, the mean absolute error was 5.53 eV (8.9% of the mean size) in rev-vdW-DF2, 4.46 (7.1%) in r²SCAN+rVV10, 5.67 (9.1%) in optB88-vdW and 4.88 (7.8%) in RPBE. So rev-vdW-DF2 missed our pass mark (the same).", "Against 15 barriers of small molecules on Ru, Rh, Ir and NiAl, derived from measurements (three are those of functionals that match molecular beams, one of them RPBE), the mean absolute error was 0.41 eV (46% of the mean size) in rev-vdW-DF2, 0.50 (55%) in r²SCAN+rVV10, 0.35 (39%) in optB88-vdW and 0.16 (18%) in RPBE. On average rev-vdW-DF2 put the 7 from the gas 0.56 eV (77%) too low, the 5 splittings on the surface 0.29 eV (31%) too low and the 3 recombinations 0.28 eV (22%) too high. In rev-vdW-DF2, 29 differences between them of over 0.2 eV (0.87 on average) were 58% off, and 86% had the right sign. So rev-vdW-DF2 missed our pass mark (0.2 eV and 25%, with differences under 50% off and 85% right in sign). RPBE met it. Trends between faces are barely tested. No measured case had a halogen, a precursor or a large ligand, or was on Mo or a silicide.", "Against 9 binding energies of H, O and small molecules on Ru, Rh and Ir, derived from measurements, the mean absolute error was 0.33 eV (29% of the mean size) in rev-vdW-DF2, 0.49 (43%) in r²SCAN+rVV10, 0.33 (29%) in optB88-vdW and 0.29 (25%) in RPBE. In rev-vdW-DF2, all of them were too strong. RPBE's error is mostly that of NH₃ and two alkanes, which it binds too weakly or not at all. In rev-vdW-DF2, 7 differences between them of over 0.2 eV (0.61 on average) were 25% off, and 100% had the right sign. So rev-vdW-DF2 missed our pass mark (0.2 eV and 25%, with differences under 50% off and 85% right in sign). Trends between faces are barely tested. No measured case had a halogen, a precursor or a large ligand, or was on Mo or a compound."], "this_network": {"fragments": 64, "steps": {"with a saddle": 87, "with no saddle on their lowest proposed path": 1, "with an estimated top": 2, "dropped, since a fragment of theirs falls apart by itself": 3}, "layers": 12}, "how_steps_are_given": "Each functional's list is the reaction energy and the barrier (electronic, in eV), and log10 of the rate constant per second at 200, 300 and 400 °C. All are for the bare face, and count from reactants that lie apart, so crowding changes them. A rate is the constant times each reactant's coverage, and a landing's is for one site at its dose's pressure. The bonds and the prefactor are rev-vdW-DF2's, and the prefactor goes with the electronic barrier at 300 °C. The lists of fastest steps rank only scissions, chosen transfers and desorption, and not additions or most other reverse steps, which may be faster.", "cycle": {"simulation": "rev-vdW-DF2's at 225 °C", "outcome": "self-limited growth", "its last cycle's balance for each Rh atom, to two figures, without traces but with side reactions, which an endless supply of gas can make huge": "Rh(acac)(CO)2(g) + 0.06 CH3CH2I(g) + 1.9 H2(g) → Rh(s) + 0.054 CH2CO(g) + 0.086 C2H4(g) + 0.15 C2H2(g) + 4 CO(g) + 2.6 CH4(g) + 0.06 HI(g)", "route": "One closed route along that cycle's net flows, for one unit of Rh. Others run beside it, so its net reaction needn't be the balance. On balance this route takes up no CH3CH2I.", "net": {"reaction": "Rh(acac)(CO)2(g) + 5/2 H2(g) → Rh(s) + 4 CO(g) + 3 CH4(g)", "electronic energy, and free energy at 200, 300 and 400 °C with each gas at 1 bar, in eV": {"rev-vdW-DF2": [1.28, -1.34, -1.89, -2.42], "r²SCAN+rVV10": [1.31, -1.31, -1.86, -2.39], "optB88-vdW": [1.18, -1.44, -1.99, -2.52], "RPBE": [0.47, -2.14, -2.69, -3.22]}, "agreement": "The functionals agree on the sign at 300 °C, where they differ by up to 0.83 eV, or 39% of its mean size.", "by_other_methods": {"about": "Enthalpy at 298 K, partly from measurement. The gases and the solid's free atoms are in each method, in Gaussians, with rev-vdW-DF2's vibrations. The atoms condense by their elements' measured enthalpies of sublimation (CRC Handbook, 2000), and a compound forms from its elements in rev-vdW-DF2. It has no spin–orbit coupling, whose lowering of a heavy atom would put deposition further downhill. No rate or simulation uses it. Against the tabulated enthalpies of 12 reductions of gaseous halides and oxides by H₂, the mean absolute error was 0.46 eV (20% of the mean size) in ωB97M-V, 0.55 (23%) in ωB97M(2) and 0.35 (15%) in CCSD(T). So ωB97M-V missed our pass mark (0.5 eV and 15%). On the 26 reactions by which the slabs' methods were checked, the mean absolute error was 0.72 eV (21% of the mean size) in ωB97M-V, 0.85 (25%) in ωB97M(2) and 0.32 (9.4%) in CCSD(T). On the 3 that burn ligands, the mean absolute error was 1.68 eV (2.7% of the mean size) in ωB97M-V, 1.68 (2.7%) in ωB97M(2) and 0.32 (2.1%) in CCSD(T) (on the 1 that gave a value). No scored case had Rh or Ir.", "enthalpy_at_25_°C_eV": {"CCSD(T)": -0.34, "ωB97M-V": -0.63, "ωB97M(2)": -0.1}}}, "doses": [{"dose": "Rh(acac)(CO)2", "sum": "Rh(acac)(CO)2(g) → Rh(s) + 4 CO(g) + 11/4 H2(g) + 3/2 CHC*", "steps": [{"step": "Rh(acac)(CO)2(g) → Rh(acac)(CO)2*", "rev-vdW-DF2": [-3.27, 0.0, 3.7, 3.7, 3.6], "r²SCAN+rVV10": [-3.95, 0.0, 3.7, 3.7, 3.6], "optB88-vdW": [-3.27, 0.0, 3.7, 3.7, 3.6], "RPBE": [-0.67, 0.0, 3.7, 3.1, 2.4]}, {"step": "Rh(acac)(CO)2* → Rh(CH3C(O)CHC(CH2)O)(CO)2* + H*", "rev-vdW-DF2": [-0.44, 0.35, 10.5, 10.9, 11.2], "r²SCAN+rVV10": [-0.55, 0.33, 10.7, 11.1, 11.4], "optB88-vdW": [-0.37, 0.43, 9.6, 10.2, 10.6], "RPBE": [-0.31, 0.42, 9.7, 10.3, 10.7], "bonds_at_the_saddle": "C–H 1.41 Å", "log10_prefactor": 14.0}, {"step": "Rh(CH3C(O)CHC(CH2)O)(CO)2* → Rh(CO)2* + CH3C(O)CHC(CH2)O*", "note": "Its top is the highest of several saddles.", "rev-vdW-DF2": [0.36, 1.0, 3.4, 5.2, 6.5], "r²SCAN+rVV10": [0.27, 1.09, 2.4, 4.4, 5.8], "optB88-vdW": [0.47, 1.01, 3.3, 5.2, 6.5], "RPBE": [0.46, 0.9, 4.5, 6.1, 7.3], "bonds_at_the_saddle": "Rh–O 2.11 Å", "log10_prefactor": 14.0}, {"step": "CH3C(O)CHC(CH2)O* → CH2C(O)CHC(CH2)O* + H*", "rev-vdW-DF2": [-0.4, 0.26, 10.7, 10.9, 11.1], "r²SCAN+rVV10": [-0.52, 0.2, 11.3, 11.4, 11.6], "optB88-vdW": [-0.29, 0.39, 9.3, 9.8, 10.2], "RPBE": [-0.12, 0.52, 7.9, 8.7, 9.2], "bonds_at_the_saddle": "C–H 1.44 Å", "log10_prefactor": 13.2}, {"step": "CH2C(O)CHC(CH2)O* → CH2C(O)CHC(CH)O* + H*", "rev-vdW-DF2": [0.54, 1.13, 3.2, 5.1, 6.4], "r²SCAN+rVV10": [0.63, 1.24, 2.0, 4.1, 5.5], "optB88-vdW": [0.62, 1.2, 2.4, 4.4, 5.8], "RPBE": [0.38, 0.99, 4.7, 6.3, 7.4], "bonds_at_the_saddle": "C–H 1.58 Å", "log10_prefactor": 15.0}, {"step": "CH2C(O)CHC(CH)O* → CH2C(O)CHCO* + CH*", "rev-vdW-DF2": [-0.68, 0.52, 7.8, 8.7, 9.4], "r²SCAN+rVV10": [-0.86, 0.52, 7.8, 8.7, 9.4], "optB88-vdW": [-0.59, 0.6, 7.0, 8.1, 8.8], "RPBE": [-0.45, 0.65, 6.4, 7.6, 8.4], "bonds_at_the_saddle": "C–C 1.82 Å", "log10_prefactor": 13.3}, {"step": "CH2C(O)CHCO* → CH2C(CH)O* + CO*", "rev-vdW-DF2": [-0.26, 0.82, 5.4, 6.9, 7.9], "r²SCAN+rVV10": [-0.28, 0.91, 4.4, 6.1, 7.3], "optB88-vdW": [-0.23, 0.81, 5.5, 7.0, 8.0], "RPBE": [-0.44, 0.6, 7.7, 8.8, 9.6], "bonds_at_the_saddle": "C–C 1.83 Å", "log10_prefactor": 14.1}, {"step": "CH2C(CH)O* → CH2C(C)O* + H*", "rev-vdW-DF2": [-0.1, 0.45, 10.3, 10.9, 11.4], "r²SCAN+rVV10": [-0.17, 0.56, 9.1, 10.0, 10.6], "optB88-vdW": [-0.02, 0.47, 10.1, 10.8, 11.3], "RPBE": [-0.04, 0.23, 12.6, 12.9, 13.1], "bonds_at_the_saddle": "C–H 1.55 Å", "log10_prefactor": 14.9}, {"step": "Rh(CO)2* → Rh(CO)* + CO*", "rev-vdW-DF2": [0.16, 0.29, 10.0, 10.6, 11.0], "r²SCAN+rVV10": [0.25, 0.35, 9.4, 10.1, 10.5], "optB88-vdW": [0.13, 0.24, 10.6, 11.0, 11.4], "RPBE": [0.0, 0.12, 11.8, 12.0, 12.2], "bonds_at_the_saddle": "Rh–O 3.14 Å", "log10_prefactor": 13.1}, {"step": "CH2C(C)O* → CH2CO* + C*", "rev-vdW-DF2": [-0.29, 0.55, 8.4, 9.3, 10.0], "r²SCAN+rVV10": [-0.39, 0.65, 7.3, 8.5, 9.3], "optB88-vdW": [-0.27, 0.54, 8.5, 9.4, 10.1], "RPBE": [-0.27, 0.39, 10.1, 10.8, 11.2], "bonds_at_the_saddle": "C–C 1.99 Å", "log10_prefactor": 14.2}, {"step": "CH2CO* → CHCO* + H*", "rev-vdW-DF2": [-0.17, 0.5, 9.6, 10.3, 10.8], "r²SCAN+rVV10": [-0.14, 0.56, 8.9, 9.7, 10.3], "optB88-vdW": [-0.12, 0.55, 9.0, 9.8, 10.4], "RPBE": [-0.26, 0.4, 10.6, 11.2, 11.6], "bonds_at_the_saddle": "C–H 1.54 Å", "log10_prefactor": 14.7}, {"step": "CHCO* → CO* + CH*", "rev-vdW-DF2": [-1.19, 0.24, 11.0, 11.4, 11.7], "r²SCAN+rVV10": [-1.33, 0.2, 11.4, 11.8, 12.0], "optB88-vdW": [-1.13, 0.32, 10.1, 10.7, 11.0], "RPBE": [-1.11, 0.31, 10.2, 10.8, 11.1], "bonds_at_the_saddle": "C–C 1.59 Å", "log10_prefactor": 13.5}, {"step": "Rh(CO)* → Rh* + CO*", "rev-vdW-DF2": [0.14, 0.35, 9.2, 9.9, 10.3], "r²SCAN+rVV10": [0.17, 0.31, 9.6, 10.2, 10.6], "optB88-vdW": [0.18, 0.34, 9.3, 9.9, 10.4], "RPBE": [0.25, 0.42, 8.5, 9.3, 9.8], "bonds_at_the_saddle": "Rh–C 2.54 Å", "log10_prefactor": 12.9}, {"step": "CO* → CO(g)", "times": "4", "rev-vdW-DF2": [2.1, 2.1, -5.7, -1.9, 0.7], "r²SCAN+rVV10": [2.3, 2.3, -7.8, -3.7, -0.8], "optB88-vdW": [2.0, 2.0, -4.6, -1.0, 1.5], "RPBE": [1.58, 1.58, -0.2, 2.7, 4.6], "log10_prefactor": 16.6}, {"step": "Rh* → Rh(s)", "reaction_energy_eV": {"rev-vdW-DF2": -1.55, "r²SCAN+rVV10": -1.62, "optB88-vdW": -1.47, "RPBE": -1.36}}, {"step": "2 CH* → C2H2*", "times": "3/2", "rev-vdW-DF2": [0.46, 1.14, 0.6, 2.8, 4.3], "r²SCAN+rVV10": [0.57, 1.21, -0.1, 2.1, 3.7], "optB88-vdW": [0.4, 1.13, 0.7, 2.9, 4.4], "RPBE": [0.4, 1.13, 0.8, 2.9, 4.4], "bonds_at_the_saddle": "C–C 2.31 Å", "log10_prefactor": 12.8}, {"step": "C2H2* → CHC* + H*", "times": "3/2", "rev-vdW-DF2": [0.27, 0.97, 4.6, 6.2, 7.3], "r²SCAN+rVV10": [0.17, 0.93, 5.1, 6.6, 7.7], "optB88-vdW": [0.4, 1.09, 3.3, 5.1, 6.4], "RPBE": [0.39, 1.09, 3.3, 5.1, 6.4], "bonds_at_the_saddle": "C–H 1.61 Å", "log10_prefactor": 14.7}, {"step": "C* + H* → CH*", "rev-vdW-DF2": [-0.28, 0.74, 5.5, 6.9, 7.8], "r²SCAN+rVV10": [-0.17, 0.82, 4.7, 6.2, 7.3], "optB88-vdW": [-0.35, 0.74, 5.5, 6.9, 7.9], "RPBE": [-0.37, 0.73, 5.6, 7.0, 8.0], "bonds_at_the_saddle": "C–H 1.61 Å", "log10_prefactor": 13.4}, {"step": "2 H* → H2*, with no saddle by assumption", "times": "11/4", "note": "Many starts of H2* fell apart as they relaxed on the learned potential PET-MAD, so the simulation lets it split and rejoin with no saddle, beside any path that has one. DFT didn't test that.", "reaction_energy_eV": {"rev-vdW-DF2": 0.57, "r²SCAN+rVV10": 0.62, "optB88-vdW": 0.53, "RPBE": 0.53}}, {"step": "H2* → H2(g)", "times": "11/4", "rev-vdW-DF2": [0.47, 0.47, 9.4, 10.2, 10.7], "r²SCAN+rVV10": [0.65, 0.65, 7.4, 8.6, 9.3], "optB88-vdW": [0.39, 0.39, 10.3, 10.9, 11.3], "RPBE": [0.22, 0.22, 12.0, 12.3, 12.6], "log10_prefactor": 14.3}]}, {"dose": "H2", "sum": "21/4 H2(g) + 3/2 CHC* → 3 CH4(g)", "steps": [{"step": "H2(g) → H2*", "times": "21/4", "rev-vdW-DF2": [-0.47, 0.0, 5.8, 5.7, 5.7], "r²SCAN+rVV10": [-0.65, 0.0, 5.8, 5.7, 5.7], "optB88-vdW": [-0.39, 0.0, 5.8, 5.7, 5.7], "RPBE": [-0.22, 0.0, 5.8, 5.7, 5.7]}, {"step": "H2* → 2 H*, with no saddle by assumption", "times": "21/4", "note": "Many starts of H2* fell apart as they relaxed on the learned potential PET-MAD, so the simulation lets it split and rejoin with no saddle, beside any path that has one. DFT didn't test that.", "reaction_energy_eV": {"rev-vdW-DF2": -0.57, "r²SCAN+rVV10": -0.62, "optB88-vdW": -0.53, "RPBE": -0.53}}, {"step": "CHC* + H* → C2H2*", "times": "3/2", "rev-vdW-DF2": [-0.27, 0.7, 6.0, 7.3, 8.3], "r²SCAN+rVV10": [-0.17, 0.75, 5.4, 6.8, 7.8], "optB88-vdW": [-0.4, 0.7, 6.0, 7.3, 8.3], "RPBE": [-0.39, 0.7, 6.0, 7.3, 8.2], "bonds_at_the_saddle": "C–H 1.61 Å", "log10_prefactor": 13.5}, {"step": "C2H2* → 2 CH*", "times": "3/2", "rev-vdW-DF2": [-0.46, 0.68, 6.0, 7.1, 8.0], "r²SCAN+rVV10": [-0.57, 0.65, 6.3, 7.4, 8.2], "optB88-vdW": [-0.4, 0.73, 5.4, 6.7, 7.6], "RPBE": [-0.4, 0.72, 5.5, 6.8, 7.7], "bonds_at_the_saddle": "C–C 2.31 Å", "log10_prefactor": 13.1}, {"step": "CH* + H* → CH2*", "times": "3", "rev-vdW-DF2": [0.59, 0.64, 6.3, 7.5, 8.4], "r²SCAN+rVV10": [0.65, 0.69, 5.7, 7.1, 8.0], "optB88-vdW": [0.56, 0.64, 6.3, 7.6, 8.4], "RPBE": [0.55, 0.62, 6.6, 7.8, 8.6], "bonds_at_the_saddle": "C–H 1.44 Å", "log10_prefactor": 13.2}, {"step": "CH2* + H* → CH3*", "times": "3", "rev-vdW-DF2": [0.18, 0.59, 6.7, 7.9, 8.7], "r²SCAN+rVV10": [0.23, 0.64, 6.1, 7.4, 8.3], "optB88-vdW": [0.12, 0.58, 6.8, 7.9, 8.8], "RPBE": [0.14, 0.58, 6.8, 7.9, 8.8], "bonds_at_the_saddle": "C–H 1.58 Å", "log10_prefactor": 13.1}, {"step": "CH3* + H* → CH4*", "times": "3", "rev-vdW-DF2": [0.05, 0.67, 6.7, 8.0, 9.0], "r²SCAN+rVV10": [0.22, 0.79, 5.3, 6.9, 8.1], "optB88-vdW": [-0.15, 0.57, 7.7, 8.9, 9.8], "RPBE": [-0.47, 0.44, 9.0, 10.0, 10.7], "bonds_at_the_saddle": "C–H 1.55 Å", "log10_prefactor": 13.9}, {"step": "CH4* → CH4(g)", "times": "3", "rev-vdW-DF2": [0.14, 0.14, 11.2, 11.3, 11.3], "r²SCAN+rVV10": [0.21, 0.21, 10.6, 10.8, 10.9], "optB88-vdW": [0.19, 0.19, 10.8, 10.9, 11.0], "RPBE": [-0.11, 0.0, 13.0, 13.1, 13.1], "log10_prefactor": 12.6}]}]}, "competing_reactions": {"fastest_steps_of_each_reactant_and_ligand": {"Rh(acac)(CO)2*": [{"step": "Rh(acac)(CO)2* → Rh(acac)(CO)* + CO*", "rev-vdW-DF2": [-0.12, 0.24, 10.6, 11.0, 11.3], "r²SCAN+rVV10": [-0.1, 0.23, 10.6, 11.1, 11.4], "optB88-vdW": [-0.08, 0.25, 10.5, 10.9, 11.3], "RPBE": [-0.17, 0.24, 10.6, 11.0, 11.3], "bonds_at_the_saddle": "Rh–C 2.66 Å", "log10_prefactor": 13.1}, {"step": "Rh(acac)(CO)2* → Rh(CH3C(O)CHC(CH2)O)(CO)2* + H*", "values": "as above"}, {"step": "Rh(acac)(CO)2* → Rh(CO)2* + acac*", "note": "Its top is the highest of several saddles.", "rev-vdW-DF2": [0.21, 0.96, 3.4, 5.1, 6.4], "r²SCAN+rVV10": [0.13, 0.95, 3.4, 5.2, 6.4], "optB88-vdW": [0.35, 0.98, 3.1, 4.9, 6.2], "RPBE": [0.41, 0.9, 4.0, 5.6, 6.8], "bonds_at_the_saddle": "Rh–O 2.63 Å", "log10_prefactor": 13.6}, {"step": "Rh(acac)(CO)2* → Rh(acac)(CO)2(g)", "rev-vdW-DF2": [3.27, 3.27, -15.3, -9.2, -5.0], "r²SCAN+rVV10": [3.95, 3.95, -22.5, -15.2, -10.1], "optB88-vdW": [3.27, 3.27, -15.3, -9.3, -5.0], "RPBE": [0.67, 0.67, 12.4, 13.1, 13.1], "log10_prefactor": 19.5}], "CH3CH2I*": [{"step": "CH3CH2I* → C2H4* + H* + I*", "note": "In DFT further bonds parted beyond its top. No minimum was found for CH2CH2I*, whose pieces stand for it.", "rev-vdW-DF2": [-1.58, 0.19, 11.8, 12.0, 12.2], "r²SCAN+rVV10": [-1.86, 0.21, 11.7, 11.9, 12.0], "optB88-vdW": [-1.49, 0.2, 11.7, 11.9, 12.1], "RPBE": [-1.22, 0.26, 11.1, 11.4, 11.6], "bonds_at_the_saddle": "C–H 1.20 Å", "log10_prefactor": 13.7}, {"step": "CH3CH2I* → C2H5* + I*", "rev-vdW-DF2": [-1.21, 0.39, 9.6, 10.2, 10.7], "r²SCAN+rVV10": [-1.4, 0.39, 9.6, 10.2, 10.7], "optB88-vdW": [-1.21, 0.4, 9.5, 10.1, 10.6], "RPBE": [-1.01, 0.54, 8.0, 8.9, 9.5], "bonds_at_the_saddle": "C–I 2.73 Å", "log10_prefactor": 13.6}, {"step": "CH3CH2I* → CH3CH2I(g)", "rev-vdW-DF2": [1.34, 1.34, 2.5, 4.8, 6.5], "r²SCAN+rVV10": [1.57, 1.57, 0.1, 2.8, 4.7], "optB88-vdW": [1.32, 1.32, 2.7, 5.0, 6.6], "RPBE": [0.32, 0.32, 13.0, 13.1, 13.1], "log10_prefactor": 16.6}], "H2*": [{"step": "H2* → 2 H*", "rev-vdW-DF2": [-0.57, 0.02, 13.0, 13.1, 13.1], "r²SCAN+rVV10": [-0.62, 0.01, 13.0, 13.1, 13.1], "optB88-vdW": [-0.53, 0.04, 13.0, 13.1, 13.1], "RPBE": [-0.53, 0.03, 13.0, 13.1, 13.1], "bonds_at_the_saddle": "H–H 1.17 Å", "log10_prefactor": 13.3}, {"step": "H2* → H2(g)", "values": "as above"}], "acac*": [{"step": "acac* → CH3C(O)CHC(CH2)O* + H*", "rev-vdW-DF2": [-0.29, 0.39, 10.5, 11.1, 11.4], "r²SCAN+rVV10": [-0.41, 0.32, 11.2, 11.6, 11.9], "optB88-vdW": [-0.25, 0.46, 9.8, 10.4, 10.9], "RPBE": [-0.26, 0.43, 10.1, 10.7, 11.2], "bonds_at_the_saddle": "C–H 1.42 Å", "log10_prefactor": 14.5}], "CO*": [{"step": "CO* → CO(g)", "values": "as above"}, {"step": "CO* → C* + O*", "rev-vdW-DF2": [0.96, 2.8, -16.9, -11.8, -8.2], "r²SCAN+rVV10": [0.79, 2.83, -17.2, -12.1, -8.4], "optB88-vdW": [1.0, 2.84, -17.4, -12.2, -8.5], "RPBE": [1.24, 3.04, -19.5, -13.9, -10.0], "bonds_at_the_saddle": "C–O 1.86 Å", "log10_prefactor": 12.8}]}, "the_precursor_alone": {"about": "One dose and purge of the precursor on the clean face at 400 °C, in rev-vdW-DF2's simulation.", "gases_given_off_less_taken_up_per_nm2": {"CO(g)": 180, "H2(g)": 93, "C2H2(g)": 57, "Rh(acac)(CO)2(g)": -51, "CH2CO(g)": 30}, "left_on_each_nm2": {"C2*": 4.8, "C*": 1.1, "CHC*": 0.07}, "one_of_its_routes": "Rh(acac)(CO)2(g) → Rh(s) + CH2CO(g) + C2H2(g) + 3 CO(g) + 3/2 H2(g)", "steps": [{"step": "Rh(acac)(CO)2(g) → Rh(acac)(CO)2*", "values": "as above"}, {"step": "Rh(acac)(CO)2* → Rh(CH3C(O)CHC(CH2)O)(CO)2* + H*", "values": "as above"}, {"step": "Rh(CH3C(O)CHC(CH2)O)(CO)2* → Rh(CO)2* + CH3C(O)CHC(CH2)O*", "values": "as above"}, {"step": "CH3C(O)CHC(CH2)O* → CH2C(O)CHC(CH2)O* + H*", "values": "as above"}, {"step": "CH2C(O)CHC(CH2)O* → CH2C(O)CHC(CH)O* + H*", "values": "as above"}, {"step": "CH2C(O)CHC(CH)O* → CH2C(O)CHCO* + CH*", "values": "as above"}, {"step": "CH2C(O)CHCO* → CH2C(CH)O* + CO*", "values": "as above"}, {"step": "CH2C(CH)O* → CH2C(C)O* + H*", "values": "as above"}, {"step": "Rh(CO)2* → Rh(CO)* + CO*", "values": "as above"}, {"step": "CH2C(C)O* → CH2CO* + C*", "values": "as above"}, {"step": "CH2CO* → CH2CO(g)", "rev-vdW-DF2": [1.78, 1.78, -0.5, 2.7, 4.9], "r²SCAN+rVV10": [2.08, 2.08, -3.7, 0.0, 2.6], "optB88-vdW": [1.71, 1.71, 0.2, 3.3, 5.4], "RPBE": [0.81, 0.81, 9.8, 11.2, 12.1], "log10_prefactor": 18.3}, {"step": "Rh(CO)* → Rh* + CO*", "values": "as above"}, {"step": "CO* → CO(g)", "times": "3", "values": "as above"}, {"step": "C* + H* → CH*", "values": "as above"}, {"step": "2 CH* → C2H2*", "values": "as above"}, {"step": "C2H2* → C2H2(g)", "rev-vdW-DF2": [2.86, 2.86, -13.0, -7.8, -4.2], "r²SCAN+rVV10": [3.15, 3.15, -16.1, -10.4, -6.4], "optB88-vdW": [2.71, 2.71, -11.5, -6.6, -3.1], "RPBE": [2.1, 2.1, -5.0, -1.2, 1.5], "log10_prefactor": 17.3}, {"step": "2 H* → H2*", "times": "3/2", "rev-vdW-DF2": [0.57, 0.59, 7.6, 8.9, 9.8], "r²SCAN+rVV10": [0.62, 0.63, 7.1, 8.5, 9.4], "optB88-vdW": [0.53, 0.57, 8.1, 9.3, 10.1], "RPBE": [0.53, 0.55, 8.1, 9.3, 10.1], "bonds_at_the_saddle": "H–H 1.17 Å", "log10_prefactor": 14.1}, {"step": "H2* → H2(g)", "times": "3/2", "values": "as above"}, {"step": "Rh* → Rh(s)", "values": "as above"}]}, "by_thermodynamics": {"about": "Each reactant's most favourable overall reaction by itself or with the film, whatever its rate, among the calculated solids and this network's gases, by rev-vdW-DF2's free energy at 300 °C.", "Rh(acac)(CO)2": {"reaction": "Rh(acac)(CO)2(g) → Rh(s) + 13/4 C(s) + 2 CO2(g) + 7/4 CH4(g)", "electronic energy, and free energy at 200, 300 and 400 °C with each gas at 1 bar, in eV": {"rev-vdW-DF2": [-2.56, -4.16, -4.47, -4.76], "r²SCAN+rVV10": [-2.56, -4.16, -4.46, -4.75], "optB88-vdW": [-2.48, -4.07, -4.38, -4.67], "RPBE": [-2.2, -3.8, -4.1, -4.4]}, "agreement": "The functionals agree on the sign at 300 °C, where they differ by up to 0.37 eV, or 9% of its mean size."}, "CH3CH2I": {"reaction": "1/3 Rh(s) + CH3CH2I(g) → 1/3 RhI3(s) + 3/4 C(s) + 5/4 CH4(g)", "electronic energy, and free energy at 200, 300 and 400 °C with each gas at 1 bar, in eV": {"rev-vdW-DF2": [-1.23, -1.23, -1.22, -1.21], "r²SCAN+rVV10": [-1.34, -1.34, -1.33, -1.33], "optB88-vdW": [-1.33, -1.33, -1.32, -1.32], "RPBE": [-0.8, -0.8, -0.79, -0.78]}, "agreement": "The functionals agree on the sign at 300 °C, where they differ by up to 0.54 eV, or 46% of its mean size."}, "H2": "none"}, "decomposition_in_the_gas": {"method": "Single points in Gaussian bases in our DFT code, on PBE0-D3(BJ) structures, for the single steps that a search with the learned potential OrbMol-v2 found likeliest. Saddles have transition-state theory's rates, and bonds that break without one a ceiling, from rejoining at every collision. The rates are for 10 Pa of the vapour in 100 Pa of N2, and are forward ones alone, so less is lost where the products rejoin. Surfaces, chains and routes of several steps aren't counted, and can be far faster. Against 5 measured rates of silanes' and aluminium alkyls' eliminations at high pressure, the rates were off by a mean factor of 18.1 in ωB97M-V, 19.8 in PBE0-D3(BJ) and 86.0 in r²SCAN-D4. As free-energy barriers, in ωB97M-V, 8 differences between them of over 0.2 eV (0.68 on average) were 29% off, and 100% had the right sign. So ωB97M-V missed our pass mark (tenfold, with differences under 50% off and 85% right in sign). No transition metal's rate was checked, nor the slowing at low pressure. These rates aren't in the simulation.", "Rh(acac)(CO)2": {"no_result": "It isn't given here."}, "CH3CH2I": {"fastest_at_400_°C": "CH3CH2I → C2H5 + I", "log10 of a ceiling on the calculated channels' forward rate per second at 200, 300 and 400 °C": {"ωB97M-V": [-9.1, -5.1, -2.4], "PBE0-D3(BJ)": [-9.4, -5.3, -2.5], "r²SCAN-D4": [-8.0, -4.2, -1.5], "ωB97M(2)": [-10.2, -6.0, -3.1], "CCSD(T)": [-10.0, -5.8, -3.0]}}, "H2": {"fastest_at_400_°C": "H2 → 2 H", "log10 of a ceiling on the calculated channels' forward rate per second at 200, 300 and 400 °C": {"ωB97M-V": [-39.8, -31.6, -25.8], "PBE0-D3(BJ)": [-38.0, -30.1, -24.5], "r²SCAN-D4": [-39.4, -31.3, -25.6], "ωB97M(2)": [-39.8, -31.6, -25.8], "CCSD(T)": [-40.2, -31.9, -26.1]}}}}, "simulated_growth": {"about": "Simulated every 25 °C. Growth is the metal's atoms a nm² in the last cycle, and counts from 0.15. It's unlimited, as in chemical vapour deposition, if it's over 30 or if a dose of the precursor by itself still deposits over a quarter as much after 200 to 1,900 s of it, on the shared steps, which lack any traps or routes that this cycle's add. That deposit may then still be changing, by tenfold or more. What one reactant deposits otherwise is named at about that share, and etching is a net loss of the metal. Such rates assume an endless supply of gas. Self-limited growth needn't be saturated, since the cycle may clear the residues that stop a reactant by itself. A window is where growth is self-limited, the metal's share of the deposit is within 9 at.% of the film's, the precursor doesn't go on depositing with its residues, and no foreign solid is named. One is named only if it's favoured at the end of every dose (in unlimited growth, of the precursor's), among the elements and the incomplete set of compounds, nearly all binary, that were calculated. The face also has to hold over one atom a nm² of each of its foreign elements, even if only in whole ligands, so a solid may be favoured within a window too. Of several, the one that gains most for each of its atoms is named, though another may be more stable. All four functionals put every checked deposition from a halide, a carbonyl or RuO4 too far uphill, by about half of its enthalpy's mean size, so a lack of growth, or etching, may be false even where they agree.", "doubt": "The precursor's carbon has no sink in the model's main runs, so any that stays shuts the face, and limits the growth by assumption. A lack of deposition by the precursor alone, or a window's upper end, is therefore no sign that it's stable. In the other limit, if its carbon can also become graphite with no barrier, which may be too easy, the precursor alone first goes on depositing at 150 °C in rev-vdW-DF2. Only bare C atoms and chains become graphite, so any other fragments can jam the face, and delay that by over 100 K. Near or below the simulated amounts of CHC*, DFT's layers rebuild the face or react, so their saturation is unsure, and a real face may go on reacting.", "rev-vdW-DF2": {"°C": [100, 150, 200, 250, 300, 350, 400], "Rh in a cycle": [0.028, 1.4, 4.5, 4.5, 6.0, 16, 51], "Rh from the precursor alone, with no sink for its carbon": [0.0079, 0, 0.009, 0.26, 1.7, 11, 47], "Rh from the precursor alone, if its residues can form solids, and its carbon graphite, with no barrier": [0.013, 1.1, 26, 460, 4900, 30000, 100000], "C left in broken ligands by its first dose": [5.2, 6.8, 14, 12, 11, 11, 11], "at_100_°C_where_the_cycles_give_no_growth": {"left_on_each_nm2": {"CO*": 12, "I*": 7.0, "H*": 0.14}, "most_limiting_step": "CO* → CO(g), in the dose and purge of Rh(acac)(CO)2. Its barrier on the bare face is 2.10 eV. Made ten times faster both ways, it raises the growth a few cycles later from 0.028 to 0.15, the most of 19 tried that pile up no residue. Over the last 20 of 200 more cycles the mean growth is 0.16 with that haste, and 0.028 without."}}, "r²SCAN+rVV10": {"outcomes": {"50 to 75 °C": "no growth of Rh, with solid C favoured", "100 to 150 °C": "no growth of Rh", "175 to 325 °C": "self-limited growth", "350 to 650 °C": "unlimited growth, with solid C favoured"}, "°C": [100, 150, 200, 250, 300, 350, 400], "Rh in a cycle": [0, 0.12, 3.0, 5.0, 4.9, 7.1, 19], "Rh from the precursor alone, with no sink for its carbon": [0, 0.029, 0, 0.042, 0.4, 2.4, 14], "Rh from the precursor alone, if its residues can form solids, and its carbon graphite, with no barrier": [0.0082, 0.077, 3.3, 69, 860, 7000, 40000], "earlier_cycles_that_did_grow_where_the_last_doesn't,_if_ten_or_more": {"150 °C": 27}, "C left in broken ligands by its first dose": [8.6, 6.2, 9.4, 14, 12, 12, 12], "at_150_°C_where_the_cycles_give_no_growth": {"left_on_each_nm2": {"CO*": 11, "I*": 7.0, "H*": 1.2, "CH*": 0.085}, "most_limiting_step": "CO* → CO(g), in the dose and purge of Rh(acac)(CO)2. Its barrier on the bare face is 2.30 eV. Made ten times faster both ways, it raises the growth a few cycles later from 0.12 to 0.58, the most of 18 tried that pile up no residue. Over the last 20 of 200 more cycles the mean growth is 0.58 with that haste, and 0.12 without."}}, "optB88-vdW": {"outcomes": {"50 to 100 °C": "no growth of Rh, with solid C favoured", "125 to 175 °C": "self-limited growth, with solid C favoured", "200 to 225 °C": "self-limited growth", "250 to 650 °C": "unlimited growth, with solid C favoured"}, "°C": [100, 150, 200, 250, 300, 350, 400], "Rh in a cycle": [0.11, 3.0, 5.5, 6.7, 26, 150, 520], "Rh from the precursor alone, with no sink for its carbon": [0.021, 0, 0.16, 2.5, 22, 140, 510], "Rh from the precursor alone, if its residues can form solids, and its carbon graphite, with no barrier": [0.02, 2.9, 15, 160, 2500, 26000, 120000], "C left in broken ligands by its first dose": [9.2, 9.7, 15, 12, 11, 10, 10], "at_100_°C_where_the_cycles_give_no_growth": {"left_on_each_nm2": {"CO*": 8.3, "I*": 7.0, "CH3C*": 2.0, "CH*": 0.05}, "most_limiting_step": "CO* → CO(g), in the dose and purge of Rh(acac)(CO)2. Its barrier on the bare face is 2.00 eV. Made ten times faster both ways, it raises the growth a few cycles later from 0.11 to 0.37, the most of 19 tried that pile up no residue. Over the last 20 of 200 more cycles the mean growth is 0.23 with that haste, and 0.11 without."}}, "RPBE": {"outcomes": {"50 to 175 °C": "no growth of Rh, with solid C favoured", "200 to 400 °C": "self-limited growth, with solid C favoured", "425 to 650 °C": "self-limited growth"}, "°C": [100, 150, 200, 250, 300, 350, 400], "Rh in a cycle": [0.045, 0.075, 0.22, 0.42, 0.56, 0.64, 0.68], "Rh from the precursor alone, with no sink for its carbon": [0.0064, 0, 0, 0, 0, 0, 0], "Rh from the precursor alone, if its residues can form solids, and its carbon graphite, with no barrier": [0.021, 0.55, 3.9, 23, 150, 210, 120], "C left in broken ligands by its first dose": [1.8, 1.8, 2.5, 3.0, 2.8, 2.6, 2.5], "at_175_°C_where_the_cycles_give_no_growth": {"left_on_each_nm2": {"I*": 4.3, "C*": 2.6, "CH*": 0.13}, "most_limiting_step": "CH3* + H* → CH4*, in the dose and purge of H2. Its barrier on the bare face is 0.44 eV. Made ten times faster both ways, it raises the growth a few cycles later from 0.12 to 0.33, the most of 26 tried that pile up no residue. Over the last 20 of 200 more cycles the mean growth is 0.33 with that haste, and 0.12 without."}}, "rev-vdW-DF2, if every adsorbate crowds every other": {"50 to 100 °C": "no growth of Rh, with solid C favoured", "125 to 175 °C": "self-limited growth, with solid C favoured", "200 to 250 °C": "self-limited growth", "275 to 650 °C": "unlimited growth, with solid C favoured"}, "rev-vdW-DF2, if a metal atom can join or leave the film with one halogen, as at a kink": {"50 °C": "no growth of Rh, with solid C favoured", "75 to 100 °C": "no growth of Rh", "125 °C": "self-limited growth", "150 to 175 °C": "self-limited growth, with solid C favoured", "200 to 275 °C": "self-limited growth", "300 to 650 °C": "unlimited growth, with solid C favoured"}}, "one_simulated_cycle": {"about": "Cycle 17 of rev-vdW-DF2's simulation at 225 °C, on each nm². Only the largest amounts are given.", "doses": [{"dose": "Rh(acac)(CO)2", "gases_given_off_less_taken_up": {"CO(g)": 18, "H2(g)": 8.3, "Rh(acac)(CO)2(g)": -4.6, "C2H2(g)": 0.26, "CH2CO(g)": 0.25}, "left_after_its_purge": {"I*": 4.9, "CH3C*": 3.5, "CHC*": 2.5, "CH*": 1.2, "C2*": 0.11, "CH2C*": 0.076}}, {"dose": "CH3CH2I", "gases_given_off_less_taken_up": {"H2(g)": 1.6, "C2H2(g)": 0.44, "CH3CH2I(g)": -0.28, "C2H4(g)": 0.28}, "left_after_its_purge": {"I*": 5.2, "CHC*": 3.5, "CH3C*": 1.8, "CH*": 1.4, "C2*": 0.24, "CH2C*": 0.069}}, {"dose": "H2", "gases_given_off_less_taken_up": {"H2(g)": -19, "CH4(g)": 12, "HI(g)": 0.28, "C2H4(g)": 0.12}, "left_after_its_purge": {"I*": 4.9, "C*": 0.68}}]}, "simulated_window_up_to_400_°C": {"rev-vdW-DF2": "125 and 200 to 275 °C", "r²SCAN+rVV10": "175 to 325 °C", "optB88-vdW": "200 to 225 °C", "RPBE": "none", "agreement": "The functionals disagree on whether there is one.", "rev-vdW-DF2, if every adsorbate crowds every other": "200 to 250 °C", "rev-vdW-DF2, if a metal atom can join or leave the film with one halogen, as at a kink": "125 and 200 to 275 °C", "what the precursor's own deposition leaves of each window if its carbon can also become graphite with no barrier": {"rev-vdW-DF2": "125 °C", "r²SCAN+rVV10": "none", "optB88-vdW": "none"}, "caveat": "Within rev-vdW-DF2's window, a long dose of the precursor by itself favours solid C. It might go on decomposing on that solid, which the model can't show, so a real window may end far lower.", "solids_within_a_cycle": "At 225 °C rev-vdW-DF2 favours solid C after Rh(acac)(CO)2, by 1.14 eV an atom; and C after CH3CH2I, by 1.16 eV an atom. The model keeps such atoms on top, for another dose to remove, so a real film may be less pure, or that solid.", "self-limited growth, without the window's other conditions": {"rev-vdW-DF2": "125 to 275 °C", "r²SCAN+rVV10": "175 to 325 °C", "optB88-vdW": "125 to 225 °C", "RPBE": "200 to 400 °C"}}}